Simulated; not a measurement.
{"formula": "ScZr2", "space_group": "P6/mmm", "property": "Bader charges", "method": {"name": "r²SCAN, with Bader's analysis of the density", "program": "our DFT code", "known_error": "In our tests on over 100 crystals, our DFT code's and VASP's mean charges of an element differed by 0.01 e in the median, and by about 0.3 e at most, in perchlorates, where our DFT code's match a calculation with all the electrons."}, "notes": ["A Bader charge is not an oxidation state: in a salt it's usually smaller, and in an alloy it also counts how the atoms share the space.", "Our own script averages the atoms' charges, and gives any maximum of the density on a bond between two like atoms of a non-metal or metalloid to those atoms.", "Electrons between the atoms, as in an electride, count as an atom's unless the density has a maximum there."], "values": {"mean_charges_e": {"Sc": 1.32, "Zr": -0.66}, "mean_basin_volumes_Å3": {"Sc": 13.1, "Zr": 28.0}}, "structure": {"cell": {"a": 5.013, "c": 3.174}, "sites": [["Sc", "1a", 0, 0, 0], ["Zr", "2d", "1/3", "2/3", 0.5]], "relaxed_in": "r²SCAN", "starting_structure": "a calculated one from the Alexandria database"}, "ground_state": {"method": "r²SCAN", "program": "our DFT code", "energy_above_hull_meV_per_atom": 11, "magnetic_order": "none"}, "run_times": {"this_property": ["Our DFT code, r²SCAN single point with Bader charges (3 atoms, 3,549 k-points): 15 s on 4 vCPUs (Intel Xeon)."]}}